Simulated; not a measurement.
{"formula": "Cs2RbInAs2", "space_group": "Ibam", "property": "orbital make-up of the electronic states", "method": {"name": "r²SCAN+rVV10, with Löwdin's projections of the states", "program": "our DFT code", "known_error": "In our tests on 61 crystals, our DFT code and VASP agreed within 0.05 eV on a centre and 1 point on a share nine times in ten, but another choice of orbitals often changes a share by 10 to 60% of itself, and typically moves a centre by 0.1 eV, or by 0.3 for an early metal's d and 0.7 for a metal's p."}, "notes": ["Our DFT code projects the states on free atoms' orbitals, made orthogonal by Löwdin's method, and our own script averages over energy, so counts and shares are approximate.", "A shell's centre is the mean energy of the middle 80% of its filled states, over all its element's atoms, and its marks are the means around their 10% and 90% points. Its count includes its share of the bonds, so a formally empty shell has one too.", "Energies are from the valence-band top, and states are counted down to −17 eV. A shell may have gaps between its marks, so its centre is a mean and needn't be a level. Weight in a distant band can pull a mark far out, and the centre too.", "The shares of the highest filled and the lowest empty state are means over any states that are degenerate with them. Those within 0.3 eV can differ, since a flatter band nearby can outweigh that state.", "The empty d shell of Cs isn't projected on, so the other atoms' shares take in part of that weight.", "These states are calculated without spin–orbit coupling, which would split Cs 5p, In 5p and Rb 4p."], "caution": "Some of these results are doubtful; see the notes after them.", "values": {"filled_shells": {"Cs 5p": {"electrons_per_atom": 5.9, "centre_eV": -9.61, "lower_mark_eV": -10.1, "upper_mark_eV": -9.1}, "Rb 4p": {"electrons_per_atom": 6.0, "centre_eV": -12.08, "lower_mark_eV": -12.5, "upper_mark_eV": -11.6}, "In 5s": {"electrons_per_atom": 1.1, "centre_eV": -5.14, "lower_mark_eV": -10.4, "upper_mark_eV": -4.1}, "In 5p": {"electrons_per_atom": 1.8, "centre_eV": null, "lower_mark_eV": null, "upper_mark_eV": -1.0}, "As 4s": {"electrons_per_atom": 1.7, "centre_eV": -9.38, "lower_mark_eV": -10.7, "upper_mark_eV": -6.5}, "As 4p": {"electrons_per_atom": 4.3, "centre_eV": -1.09, "lower_mark_eV": -3.6, "upper_mark_eV": -0.2}}, "shares_within_0.3_eV_of_the_valence_band_top_percent": {"As 4p": 90, "In 5p": 1, "the rest": 9}, "shares_within_0.3_eV_of_the_conduction_band_bottom_percent": {"As 4s": 20, "As 4p": 13, "In 5s": 2, "the rest": 65}, "shares_of_the_highest_filled_state_percent": {"As 4p": 94, "the rest": 6}, "shares_of_the_lowest_empty_state_percent": {"As 4s": 23, "As 4p": 4, "In 5s": 2, "the rest": 71}}, "structure": {"cell": {"a": 7.954, "b": 15.936, "c": 7.111}, "sites": [["Cs", "8j", 0.235, 0.3235, 0], ["Rb", "4a", 0, 0, 0.25], ["In", "4b", 0.5, 0, 0.25], ["As", "8j", 0.1836, 0.593, 0]], "relaxed_in": "r²SCAN+rVV10", "starting_structure": "a calculated one from the Alexandria database"}, "ground_state": {"method": "r²SCAN+rVV10", "program": "our DFT code", "energy_above_hull_meV_per_atom": 0, "magnetic_order": "none"}, "notes_on_the_results": {"notes": ["Part of In 5p lies far down, among the s bands, which pull its lower mark down to −10.1 eV, and can pull its centre too, which comes out at −3.90 eV, so neither is given as a value.", "The highest energy at which Cs 5p holds most of the states is −9.02 eV, with no empty range between that and the next filled states. The highest energy at which Rb 4p holds most of the states is −11.57 eV, and the next band begins 0.75 eV above that.", "The rest of the states lies in shells that aren't named, such as most elements' outer s, or in no orbital, as between the atoms. At the conduction-band bottom it is so large that the named shells are a poor description. Most metals' empty p shells aren't projected on, so their neighbours' counts and shares take in part of that weight.", "The remaining notes are on the crystal's structure and ground state.", "At its size, the gap in r²SCAN+rVV10 is typically 20 to 40% too narrow, by our tests, and can be under half the real one."]}, "run_times": {"this_property": ["Our DFT code, r²SCAN+rVV10 single point with density of states (12 atoms, 5×5×5 k-mesh, 9×9×9 k-mesh for the density of states): 28 s on 16 vCPUs (AMD EPYC)."]}}